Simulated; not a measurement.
{"formula": "Pd4Au3In4", "space_group": "Immm", "property": "plasma frequency and Fermi velocity", "method": {"name": "r²SCAN", "program": "The DFT code and BoltzTraP2 26.3.1", "known_error": "In our tests on 28 metals, its plasma frequencies missed the measured ones by 13% in the median and were mostly too high, most of all in the magnets Fe and FeSn, at 1.7 and 2.6 times the measured."}, "notes": ["BoltzTraP2 interpolated the bands from 1371 irreducible k-points. The sums over the Fermi surface are at 300 K, without spin–orbit coupling. The plasma frequency is Drude's, unscreened. All electrons are taken to have one mean free path λ, which isn't calculated. Correlations that make electrons heavier are left out."], "values": {"plasma_frequency_eV": 5.32, "rms_fermi_velocity_1e5_m_per_s": 8.45, "resistivity_times_mean_free_path_1e-16_ohm_m2": 15.4, "lowest_plasma_frequency_eV": 4.8, "highest_plasma_frequency_eV": 6.05, "resistivity_times_mean_free_path_along_best_axis_1e-16_ohm_m2": 12.3, "resistivity_times_mean_free_path_along_worst_axis_1e-16_ohm_m2": 18.0}, "structure": {"cell": {"a": 3.588, "b": 4.38, "c": 25.648}, "sites": [["Pd", "4i", 0, 0, 0.0878], ["Pd", "4i", 0, 0, 0.2515], ["Au", "2b", 0, 0.5, 0.5], ["Au", "4j", 0.5, 0, 0.3382], ["In", "4i", 0, 0, 0.4321], ["In", "4j", 0.5, 0, 0.1732]], "relaxed_in": "r²SCAN", "starting_structure": "a calculated one from the Alexandria database"}, "ground_state": {"method": "r²SCAN", "program": "dft", "energy_above_hull_meV_per_atom": 48, "magnetic_order": "none"}, "notes_on_the_results": {"notes": ["The plasma frequency is 6.05 eV along b, 5.04 along c and 4.80 along a, with a root mean square of 5.32. On their own k-mesh, these sums have 0.28 states per eV and atom at the Fermi level.", "The resistivity times λ is 12.3 × 10⁻¹⁶ Ω m² along b, 17.0 along c and 18.0 along a, with a harmonic mean of 15.4."]}, "run_times": {"this_property": ["r²SCAN single point with band energies, 8 runs (11 atoms, 256 k-points): from 7 s (bands at 89 k-points) to 49 s (bands at 685 k-points) on 16 vCPUs, summing to 3.5 min.", "BoltzTraP2, band interpolation and Boltzmann transport, 4 runs (11 atoms, 7 bands): from 11 s (89 irreducible k-points) to 25 s (1,371 irreducible k-points) on 4 vCPUs (AMD EPYC), summing to 62 s.", "Together these used 60 vCPU-minutes."]}}